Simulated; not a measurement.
{"formula": "Ca3Pb(CO3)4", "space_group": "R32", "property": "relaxed structure and formation energy", "method": {"name": "r²SCAN", "program": "our DFT code", "known_error": "On oxides and halides in our tests, it missed measured formation enthalpies by 0.07 eV per atom and volumes by 1% on average. Its competing phases and elements may have used any of our builds. Put on one zero, their energies agreed within 0.13 meV per atom in nine of ten, but about one magnetic run in fifty ended in another state."}, "notes": ["A learned potential took the relaxation's first steps, and DFT finished it. No distortion of lower symmetry was looked for, except any that an order of spins or orbitals brings, so the crystal may be unstable against one.", "The values with spin–orbit coupling rest on a further run, with no atom moved. All the others leave it out. In our tests on six compounds, our DFT code and VASP differed by 0.01 eV per atom on average in the coupling's effect on the formation energy.", "The hull is built from a list of measured and predicted phases of these elements, in the same method. Most of those were relaxed by a learned potential and then loosely by DFT, which in a few left the potential's cell as it was.", "Without spin–orbit coupling, which lowers free atoms of Tl, Pb, Bi and Po, the cohesive energy is too high.", "A label such as C1 counts that element's sites, in the structure's order.", "Our list of phases has no other structure of this formula, so none was compared.", "The gap in r²SCAN is typically 20 to 30% too narrow, by our tests.", "With spin–orbit coupling a gap in r²SCAN is usually too narrow, so it needn't be nearer the real one than the gap without."], "structure": {"cell": {"a": 10.192, "c": 8.735}, "sites": [["Ca", "9d", 0.5339, 0, 0], ["Pb", "3a", 0, 0, 0], ["C", "3b", 0, 0, 0.5], ["C", "9e", 0.4658, 0, 0.5], ["O", "9e", 0.5919, 0, 0.5], ["O", "9e", 0.8738, 0, 0.5], ["O", "18f", 0.0067, 0.2074, 0.824]], "relaxed_in": "r²SCAN", "before_relaxation": {"source": "a calculated one from the Alexandria database", "space_group": "R32", "cell": {"a": 10.295, "c": 8.86}, "sites": [["Ca", "9d", 0.533, 0, 0], ["Pb", "3a", 0, 0, 0], ["C", "3b", 0, 0, 0.5], ["C", "9e", 0.4669, 0, 0.5], ["O", "9e", 0.593, 0, 0.5], ["O", "9e", 0.8738, 0, 0.5], ["O", "18f", 0.0077, 0.2074, 0.824]]}}, "values": {"formation_energy_eV_per_atom": -2.186, "energy_above_hull_meV_per_atom": 12, "cohesive_energy_eV_per_atom": 5.87, "band_gap_eV": 4.86, "gap_is_direct": false, "least_direct_gap_eV": 4.91, "density_g_per_cm3": 3.6, "volume_Å3_per_atom": 13.1, "magnetic_order": "none", "formation_energy_with_spin_orbit_eV_per_atom": -2.169, "band_gap_with_spin_orbit_eV": 3.96, "least_direct_gap_with_spin_orbit_eV": 3.96, "dimensions_of_bonding": 3, "is_polar": false, "nearest_neighbours_Å": {"C–O": 1.29, "Ca–O": 2.31, "Pb–O": 2.59}, "neighbours": {"Ca": "6 O (2 at 2.31 and 4 at 2.36 Å) [CaO₆ octahedron, angles 75 to 103°]", "Pb": "6 O at 2.59 Å [PbO₆ trigonal prism]", "C1 and C2": "3 O at 1.29 Å", "O1 and O2": "1 C at 1.29 Å and 2 Ca at 2.36 Å", "O3": "1 C at 1.29 Å, 1 Ca at 2.31 Å and 1 Pb at 2.59 Å"}, "shortest_distances_of_other_pairs_Å": {"Ca–Ca": 3.74}, "lowest_mixture_of_other_formulas": [{"formula": "CaCO3", "space_group": "R-3c", "share_of_atoms": 0.75, "formation_energy_eV_per_atom": -2.433, "structure_is_from": "the Materials Project"}, {"formula": "PbCO3", "space_group": "Pnma", "share_of_atoms": 0.25, "formation_energy_eV_per_atom": -1.494, "structure_is_from": "the Materials Project"}], "energy_above_that_mixture_meV_per_atom": 12}, "notes_on_the_results": {"notes": ["Through its 6 O, Ca shares edges with 2 Ca, and corners with 2 Pb and 6 C. Through its 6 O, Pb shares corners with 6 Ca and 6 C. Through its 3 O, C1 shares corners with 6 Ca. Through its 3 O, C2 shares corners with 4 Ca and 2 Pb.", "The formation energy is relative to fcc Ca, fcc Pb, graphite and O₂ molecules.", "No moments survive from a start with parallel spins.", "The band gap is indirect, from the zone-boundary point k = (0, 1, 0.5) to the zone-boundary point k = (0.5, 0.5, 0). The least direct gap lies at a point near k = (0, 1, 0.38). Here k is in the reciprocal axes of the conventional cell."]}, "run_times": {"relaxation_and_ground_state": ["The learned potential PET-MAD, first guess at the structure, which DFT may not use (20 atoms): 18 s on 4 vCPUs (AMD EPYC).", "Our DFT code, r²SCAN single point, 2 runs (20 atoms): 5 s (3×3×3 k-mesh) and 19 s (54 k-points, spin-polarised) on 4 vCPUs.", "Our DFT code, r²SCAN relaxation, 2 runs (20 atoms): 8 s (54 k-points, 8 steps) and 11 s (160 k-points, 2 steps) on 16 vCPUs (AMD EPYC).", "Our DFT code, r²SCAN single point with band energies (20 atoms, 54 k-points, bands at 44 k-points): 9 s on 16 vCPUs (AMD EPYC).", "Our DFT code, r²SCAN single point with band energies (20 atoms, 54 k-points, bands at 16 k-points): 12 s on 4 vCPUs (AMD EPYC).", "Our DFT code, r²SCAN+SOC single point with band energies, 2 runs (20 atoms, 3×3×3 k-mesh): 8 s (bands at 9 k-points) and 10 s (with a search for the band edges over many further k-points) on 16 vCPUs (AMD EPYC).", "Together these used 16 vCPU-minutes."]}}